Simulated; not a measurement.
{"formula": "Mn2PtGe", "space_group": "P4/mmm", "property": "relaxed structure and formation energy", "method": {"name": "r²SCAN", "program": "our DFT code", "known_error": "On magnetic metals in our tests, it missed measured formation enthalpies by 0.08 eV per atom and volumes by 2% on average. Its competing phases and elements may have used any of our builds. Put on one zero, their energies agreed within 0.13 meV per atom in nine of ten, but about one magnetic run in fifty ended in another state."}, "notes": ["A learned potential took the relaxation's first steps, and DFT finished it. No distortion of lower symmetry was looked for, except any that an order of spins or orbitals brings, so the crystal may be unstable against one.", "The values with spin–orbit coupling rest on a further run, with no atom moved and the spins started along c. All the others leave it out. In our tests on six compounds, our DFT code and VASP differed by 0.01 eV per atom on average in the coupling's effect on the formation energy.", "The hull is built from a list of measured and predicted phases of these elements, in the same method. Most of those were relaxed by a learned potential and then loosely by DFT, which in a few left the potential's cell as it was.", "In our tests the cohesive energies of 22 transition metals missed by 0.4 eV per atom on average, and a compound carries its elements' errors in proportion.", "The states at the Fermi level are averaged over about 0.1 eV.", "The formation energy is relative to antiferromagnetic δ-Mn (lower in r²SCAN than its usual form), fcc Pt and diamond Ge.", "Our list of phases has no other structure of this formula, so none was compared.", "r²SCAN can give a metal moments that are too large, or that the real one lacks, and can choose the wrong order.", "r²SCAN's large moments on Mn made several metals' volumes over 5% too large in our tests."], "caution": "Some of these results are doubtful; see the notes after them.", "structure": {"cell": {"a": 3.952, "c": 3.777}, "sites": [["Mn", "2e", 0, 0.5, 0.5], ["Pt", "1a", 0, 0, 0], ["Ge", "1c", 0.5, 0.5, 0]], "relaxed_in": "r²SCAN", "before_relaxation": {"source": "a calculated one from the Alexandria database", "space_group": "P4/mmm", "cell": {"a": 3.795, "c": 3.85}, "sites": [["Mn", "2e", 0, 0.5, 0.5], ["Pt", "1a", 0, 0, 0], ["Ge", "1c", 0.5, 0.5, 0]]}}, "values": {"formation_energy_eV_per_atom": -0.448, "energy_above_hull_meV_per_atom": 10, "cohesive_energy_eV_per_atom": 4.45, "band_gap_eV": 0.0, "states_at_fermi_level_per_eV_per_atom": 0.42, "unenhanced_sommerfeld_coefficient_mJ_per_K2_per_mol_of_atoms": 0.99, "density_g_per_cm3": 10.63, "volume_Å3_per_atom": 14.75, "magnetic_order": "antiferromagnetic", "kind_of_order_is_decided_in_this_method": true, "net_moment_μB_per_formula_unit": 0.0, "formation_energy_with_spin_orbit_eV_per_atom": -0.435, "band_gap_with_spin_orbit_eV": 0.0, "states_at_fermi_level_with_spin_orbit_per_eV_per_atom": 0.43, "dimensions_of_bonding": 3, "is_polar": false, "nearest_neighbours_Å": {"Mn–Ge": 2.73, "Mn–Pt": 2.73}, "neighbours": {"Mn": "4 Pt at 2.73 Å, 4 Ge at 2.73 Å and 4 Mn at 2.79 Å [cuboctahedron]", "Pt": "8 Mn at 2.73 Å and 4 Ge at 2.79 Å [cuboctahedron]", "Ge": "8 Mn at 2.73 Å and 4 Pt at 2.79 Å [cuboctahedron]"}, "shortest_distances_of_other_pairs_Å": {"Pt–Pt": 3.78, "Ge–Ge": 3.78}, "lowest_mixture_of_other_formulas": [{"formula": "MnPt", "space_group": "P4/mmm", "share_of_atoms": 0.5, "formation_energy_eV_per_atom": -0.76, "structure_is_from": "the Materials Project"}, {"formula": "Mn5Ge3", "space_group": "P6_3/mcm", "share_of_atoms": 0.4, "formation_energy_eV_per_atom": -0.193, "structure_is_from": "the Materials Project"}, {"formula": "Ge", "share_of_atoms": 0.1}], "energy_above_that_mixture_meV_per_atom": 10}, "notes_on_the_results": {"notes": ["In its magnetic order, a distortion shifts atoms by up to 0.02 Å, which is averaged out in the structure that is given."]}, "run_times": {"relaxation_and_ground_state": ["The learned potential PET-OMat, first guess at the structure, which DFT may not use (4 atoms): 18 s on 4 vCPUs (AMD EPYC).", "Our DFT code, r²SCAN single point, 15 runs (spin-polarised): from 8 s (4 atoms, 150 k-points) to 71 s (16 atoms, 192 k-points, light settings) on 4 vCPUs (Intel Xeon), summing to 6.8 min.", "Our DFT code, r²SCAN single point, 2 runs (spin-polarised): 9 s (8 atoms, 770 k-points) and 13 s (16 atoms, 400 k-points) on 16 vCPUs (AMD EPYC).", "Our DFT code, r²SCAN relaxation (4 atoms, 686 k-points, spin-polarised, 7 steps): 33 s on 4 vCPUs (Intel Xeon).", "Our DFT code, r²SCAN relaxation, 5 runs (spin-polarised): from 12 s (8 atoms, 770 k-points, 4 steps) to 36 s (16 atoms, 160 k-points, 5 steps) on 16 vCPUs, summing to 1.7 min.", "Our DFT code, r²SCAN single point with band energies (16 atoms, 400 k-points, bands at 118 k-points, spin-polarised): 24 s on 16 vCPUs (AMD EPYC).", "Our DFT code, r²SCAN single point with density of states (16 atoms, 108 k-points, 864-point k-mesh for the density of states, spin-polarised): 17 s on 16 vCPUs (AMD EPYC).", "Our DFT code, r²SCAN+SOC single point with density of states (16 atoms, 108 k-points, 864-point k-mesh for the density of states): 43 s on 16 vCPUs (AMD EPYC).", "Together these used 86 vCPU-minutes."]}}